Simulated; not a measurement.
{"subject": "Segregation of Cl in place of Ni to the Σ3 (111)[1-10] symmetric tilt boundary of NiSi2 (fluorite)", "series": ["Guests in place of Ni at the Σ3 (111)[1-10] symmetric tilt boundary of NiSi2 (fluorite), in which the guest changes", "Cl in place of Ni at the grain boundaries of NiSi2 (fluorite), in which the boundary changes"], "method": "Plane-wave PAW r²SCAN, at a cutoff of 480 eV, with no spin–orbit coupling, zero-point energy or entropy. The periodic cell has 210 sites and one guest for every 0.88 nm² of the boundary, 10.1 Å from its images. Its size is fixed, and its second boundary, whose atoms are held, is 16.4 Å away. The learned potential PET-MAD proposed forms at the boundary from 14 starts. r²SCAN relaxed 1 of those forms, mostly the likeliest to be lowest. The perfect crystal, in a cell of 96 sites, was searched likewise. Throughout, the perfect crystal included, the guest replaces one Ni atom. It may prefer another sort of site, which isn't compared here. A guest beside a vacancy wasn't tried, and a large one may lie lower there. Relaxations ran to 0.015 eV/Å, looser than the program's default, on 4 k-points with a Gaussian smearing of 0.25 eV. Each energy is a single point on 21 k-points, at a smearing of 0.15 eV, with a search for lower electronic states, extrapolated to no smearing. In those the program solves a few k-points and interpolates to the rest, which isn't its default, and the search's trials take a coarser mesh. The other cells' meshes are about as dense. The other methods are such single points on r²SCAN's lowest structures, scaled to their own volume of NiSi2: PBEsol (390 eV, lengths × 1.0007) and RPBE (390 eV, lengths × 1.0174). Neighbours are an element's atoms up to 1.25 times as far as its nearest. A segregation energy is a form's energy less that of the guest's lowest form in the perfect crystal, so a negative one means that the boundary binds it. Whether the guest would dissolve or precipitate isn't tested.", "known_errors": "In our tests on 6 cases in conducting compounds, twice the area moved the lowest segregation energy by 0.03 eV on average (3% of the mean size, and at most 0.05 eV), and the change in the work of separation by 0.02 eV on average (2% of the mean size, and at most 0.03 eV). Harder searches on other potentials found a form over 0.05 eV lower, in the bulk or at the boundary, in 1 of 20 random cases, and on the faces in 1 of 20. The wider cells were of NiAl, RuAl and TiN, the searches were in those, ZrN and TaN, and neither had a silicide or an antisite. ", "lab_check": "Too few measurements could be compared to pass or fail our segregation energies in conducting compounds. Against the only one, a loosely measured free energy in NiAl, r²SCAN bound the guest too strongly, by 438% of the measured size.", "clean_boundary": {"method": "r²SCAN", "crystal": "fluorite", "sigma": 3, "disorientation_deg": 60.0, "energy_J_m2": 0.639, "excess_volume_A": 0.82, "work_of_separation_J_m2": 1.59, "roomiest_hole_radius_A": 2.51, "roomiest_hole_radius_in_the_bulk_A": 2.33, "repeat_in_coincidence_cells": 1, "found_by": "A search of 7,980 trials on interatomic potentials, ranked by the learned PET-MAD, varied the grains' slide, the boundary's number of atoms and its repeat, at the crystal's composition. r²SCAN relaxed the lowest candidates, and this is the lowest of those that ended soundly, or the simplest that ties with it."}, "in_the_perfect_crystal": [{"form": "in place of Ni", "r²SCAN": {"site_without_the_guest": {"neighbours": "8 Si at a mean 2.33 Å", "Voronoi_volume_A3": 11.0}, "guest_off_that_site_A": 1.21, "guest_to_neighbours_A": {"Si": [2.15, 2.15, 2.44, 2.44]}, "guest_Voronoi_volume_A3": 15.1, "largest_move_of_the_host_A": 0.54, "guest_Bader_charge_e": -1.11}}], "at_the_boundary": [{"form": "off its site, 0.4 Å from the plane, with one Ni site left empty 1.7 Å away", "such_places_per_nm2": 15.92, "r²SCAN": {"site_without_the_guest": {"neighbours": "7 Si at a mean 2.31 Å", "Voronoi_volume_A3": 12.6}, "guest_off_that_site_A": 1.73, "guest_to_neighbours_A": {"Ni": [2.39], "Si": [2.44, 2.47, 2.82, 2.83, 2.95, 3.0]}, "guest_Voronoi_volume_A3": 19.0, "largest_move_of_the_host_A": 0.39, "guest_Bader_charge_e": -0.69, "segregation_energy_eV": -2.88}}], "lowest_form": {"segregation_energy_eV": {"r²SCAN": -2.88, "PBEsol": -2.74, "RPBE": -2.58}, "agreement": "The methods agree on the sign. In r²SCAN, PBEsol and RPBE the boundary binds the guest. They span 0.30 eV, or 10% of the largest."}, "cohesion": {"method": "The cell is parted at the weakest cut that was found for the clean boundary (others may be as weak) by 13 Å of vacuum, with a dipole correction, and relaxed. The change in the work of separation is the guest's energy on the faces less that in its lowest form at the boundary (Rice and Wang's measure), so a positive one strengthens it and a negative one embrittles it. This is ideal brittle parting, with no plasticity, and it matters only as far as the guest gathers there. r²SCAN relaxed 2 of the potential's forms on the faces.", "lab_check": "Too few measurements could be compared to pass or fail our changes to cohesion in conducting compounds. r²SCAN had the right sign for 0 of 2 guests that mechanical tests find to strengthen NiAl's boundaries, or for 2 of 2 with the guest left where the cut finds it. No other compound was checked.", "with_the_guest_in_its_lowest_form_on_or_just_under_either_face": {"form": "2.2 Å beyond the outermost plane of a face that ends in Si, with one Ni site left empty on the other face", "r²SCAN": {"site_without_the_guest": {"neighbours": "7 Si at a mean 2.30 Å"}, "guest_to_neighbours_A": {"Si": [2.08]}, "largest_move_of_the_host_A": 0.16, "guest_Bader_charge_e": -0.77, "change_in_work_function_eV": 0.25, "segregation_energy_eV": -5.56}, "change_in_work_of_separation_eV_per_guest": {"r²SCAN": -2.67, "PBEsol": -2.06, "RPBE": -2.42}, "at_this_coverage": {"r²SCAN": {"J_m2": -0.49, "percent_of_the_clean_work": -30.6}}, "agreement": "The methods agree on the sign. In r²SCAN, PBEsol and RPBE it lowers the work of separation of the boundary. They span 0.61 eV, or 23% of the largest."}, "with_the_guest_left_where_that_cut_finds_it": "the same form"}, "structure": {"about": "The lowest form at the boundary, relaxed in r²SCAN, in Å, from the guest outwards. The boundary is normal to z.", "cell": [[9.521, -3.298, 0.0], [7.617, 6.597, 0.0], [0.0, 0.0, 32.734]], "atoms": "Cl 0.00 0.00 0.00; Ni 0.34 -0.22 2.35; Si 0.37 2.33 -0.62; Si -1.83 -1.53 -0.64; Si 0.38 2.17 1.76; Si -1.70 -1.44 1.75; Si 2.45 -1.42 -0.83; Si -1.55 0.86 -2.42; Si 2.36 -1.39 1.61; Si 2.27 0.79 -2.28; Si 0.42 -2.40 -2.28; Si -1.56 0.88 3.11; Si 0.34 -0.21 -3.59; Ni -1.49 3.01 -1.69; Ni -3.38 -0.29 -1.69; Si 2.27 0.87 3.06; Si 0.36 -2.44 3.06; Si -3.41 1.94 -0.79; Ni 2.25 2.99 -1.69; Ni -1.48 -3.50 -1.67; Ni -1.56 3.08 2.54; Si -3.46 1.97 1.62; Ni -3.47 -0.22 2.54; Ni 4.23 -0.22 -1.69; Ni 2.31 -3.54 -1.71; Ni 2.29 3.10 2.56; Ni -1.55 -3.56 2.55; Si 0.36 -0.22 4.65; Si 4.23 1.99 -0.79; Si 0.42 -4.68 -0.80; Si 0.38 4.19 -2.38; Ni 4.17 -0.23 2.50; Ni 2.27 -3.53 2.50; Si -3.48 -2.50 -2.36; Si 4.18 1.99 1.63; Si 0.36 -4.64 1.62; Ni -1.55 0.87 -4.78; Si -1.54 3.06 -3.94; Si -3.43 -0.24 -3.95; Ni 2.21 0.84 -4.69; Ni 0.36 -2.36 -4.68; Si 0.36 4.21 3.16; Si -3.46 -2.44 3.18; Si 2.24 3.06 -3.94; Si -1.54 -3.51 -3.92; Si -5.32 -1.38 -0.80; Si 4.17 -0.22 -3.92; Si -5.34 -1.33 1.62; Si 2.27 -3.51 -3.95; Ni -1.52 0.86 5.52; Si -5.27 0.84 -2.29; Si 0.35 1.98 -5.47; Si -1.56 -1.33 -5.47; Si -1.55 3.08 4.77; Si -3.45 -0.23 4.77; Ni 2.24 0.86 5.49; Ni 0.36 -2.39 5.49; Si 2.27 -1.33 -5.46; Si 2.26 3.08 4.78; Si -1.55 -3.53 4.78; Si -5.35 0.87 3.12; Si 4.17 -0.23 4.74; Si 2.27 -3.51 4.74; Ni 0.35 4.19 -4.75; Ni -3.47 -2.45 -4.74; Si 0.36 1.98 6.27; Si 6.13 0.87 -2.26; Si -1.54 -1.32 6.28; Si -3.45 1.99 -5.46; Si 2.27 -1.32 6.27; Si 6.06 0.85 3.12; Ni 0.36 4.18 5.56; Ni -3.44 -2.42 5.57; Si 4.15 1.95 -5.43; Si 0.35 -4.59 -5.43; Ni -5.34 0.88 -4.72; Si -1.54 0.87 -7.06; Si 2.24 0.87 -7.01; Si 0.36 -2.39 -7.00; Si -3.44 1.97 6.27; Ni 6.07 0.88 -4.70; Ni -5.35 0.88 5.55; Si -5.35 -1.32 -5.46; Si 4.15 1.96 6.26; Si 0.35 -4.60 6.26; Si -1.53 0.87 7.84; Ni 0.36 1.98 -7.82; Ni -1.55 -1.33 -7.82; Si 2.25 0.87 7.82; Si 0.36 -2.40 7.82; Si 0.36 4.17 -7.04; Si -3.45 -2.42 -7.04; Ni 2.27 -1.32 -7.81; Ni 6.07 0.87 5.56; Si -5.35 -1.32 6.29; Si 0.36 -0.22 -8.57; Ni -3.45 1.98 -7.80; Ni 0.36 1.98 8.61; Ni -1.54 -1.32 8.62; Si -5.35 0.88 -7.03; Si 0.36 4.18 7.86; Si -3.45 -2.42 7.87; Ni 2.26 -1.32 8.61; Ni 4.15 1.96 -7.77; Ni 0.35 -4.60 -7.77; Si -1.55 3.09 -8.55; Si -3.45 -0.22 -8.56; Si 6.07 0.88 -7.02; Si 2.26 3.08 -8.56; Si -1.56 -3.53 -8.56; Si 0.36 -0.22 9.38; Ni -3.44 1.97 8.60; Si 2.26 -3.52 -8.56; Si 4.17 -0.22 -8.57; Si -5.35 0.88 7.85; Ni -5.35 -1.32 -7.80; Ni 4.15 1.97 8.60; Ni 0.36 -4.60 8.60; Si 6.07 0.88 7.86; Si -1.55 3.09 9.37; Si -3.45 -0.22 9.38; Si 2.26 3.08 9.38; Si -1.56 -3.52 9.37; Ni -5.36 -1.32 8.62; Si 4.17 -0.23 9.37; Si 2.26 -3.51 9.38; Si 0.36 1.98 -10.15; Si -1.55 -1.32 -10.15; Si 2.26 -1.32 -10.15; Ni 0.36 -0.22 -10.87; Si -3.45 1.99 -10.14; Si 4.16 1.98 -10.13; Si 0.36 -4.61 -10.13; Si 0.36 1.98 10.96; Si -1.55 -1.32 10.96; Si 2.26 -1.32 10.96; Ni -1.55 3.09 -10.85; Ni -3.45 -0.21 -10.86; Ni 2.27 3.08 -10.87; Ni -1.55 -3.52 -10.86; Si -5.35 -1.31 -10.15; Ni 2.26 -3.52 -10.86; Ni 4.17 -0.21 -10.87; Si -3.45 1.98 10.95; Ni 0.36 -0.22 11.68; Si -1.55 0.89 -11.66; Si 4.16 1.98 10.95; Si 0.35 -4.61 10.95; Si 0.35 -2.42 -11.66; Si 2.26 0.88 -11.66; Ni -1.55 3.09 11.67; Ni -3.45 -0.22 11.68; Si -5.36 -1.32 10.97; Ni -1.55 -3.52 11.67; Ni 2.26 3.08 11.68; Si 0.36 4.18 -11.66; Ni 4.17 -0.22 11.67; Si -3.45 -2.41 -11.66; Ni 2.26 -3.51 11.68; Si -1.55 0.89 12.47; Si 2.26 0.88 12.47; Si 0.35 -2.42 12.47; Si -5.36 0.88 -11.66; Si 0.35 4.18 12.47; Si -3.45 -2.42 12.47; Si 6.07 0.88 -11.66; Si 0.36 -0.21 -13.32; Si -5.36 0.88 12.47; Si -1.55 3.09 -13.31; Si -3.45 -0.21 -13.31; Si -1.55 -3.51 -13.31; Si 2.26 3.09 -13.31; Si 6.07 0.88 12.47; Si 2.26 -3.51 -13.31; Si 4.17 -0.21 -13.32; Ni -1.55 0.89 -13.88; Ni 0.36 -2.41 -13.88; Ni 2.26 0.89 -13.89; Si 0.36 -0.21 14.13; Ni 0.36 4.19 -13.89; Ni -3.45 -2.41 -13.89; Si -1.55 3.09 14.12; Si -3.45 -0.21 14.13; Si -1.55 -3.51 14.12; Si 2.26 3.09 14.13; Si 4.17 -0.21 14.12; Si 2.26 -3.51 14.13; Ni -1.55 0.89 14.70; Si 0.36 1.99 -14.76; Si -1.55 -1.31 -14.76; Ni 0.35 -2.41 14.70; Ni 2.26 0.89 14.70; Ni -5.36 0.89 -13.89; Si 2.26 -1.31 -14.76; Ni 6.07 0.89 -13.89; Si -3.45 1.99 -14.76; Ni 0.36 4.19 14.70; Ni -3.45 -2.41 14.70; Si 4.17 1.99 -14.76; Si 0.36 -4.61 -14.76; Ni -5.36 0.89 14.70; Si 0.36 1.99 15.57; Si -1.55 -1.31 15.57; Si -5.36 -1.31 -14.76; Si 2.26 -1.31 15.57; Ni 6.07 0.89 14.70; Si -3.45 1.99 15.57; Si 4.17 1.99 15.57; Si 0.36 -4.61 15.57; Si -5.36 -1.31 15.57"}, "run_times": ["relaxations with the learned potential PET-MAD, which propose the guest's sites, 3 runs (96 to 210 atoms): 83 to 241 s each on 16 vCPUs (Intel Xeon).", "r²SCAN relaxation, 3 runs (96 atoms): 52 to 560 s each on 8 vCPUs (AMD EPYC, Intel Xeon).", "r²SCAN single point, with a search for lower electronic states, in the DFT code, 2 runs (96 atoms): 416 to 860 s each on 8 vCPUs (AMD EPYC, Intel Xeon).", "PBEsol stresses of the perfect crystal, for its lattice, in the DFT code (3 atoms): 6 s on 16 vCPUs (AMD EPYC).", "PBEsol single point, with a search for lower electronic states, in the DFT code, 2 runs (96 atoms): 196 to 225 s each on 8 vCPUs (Intel Xeon).", "RPBE stresses of the perfect crystal, for its lattice, in the DFT code (3 atoms): 6 s on 16 vCPUs (AMD EPYC).", "RPBE single point, with a search for lower electronic states, in the DFT code, 2 runs (96 atoms): 199 to 258 s each on 8 vCPUs (AMD EPYC, Intel Xeon).", "r²SCAN relaxation, 5 runs (210 atoms): 11 to 20 s each on one H200.", "r²SCAN relaxation, 2 runs (210 atoms): 263 to 294 s each on 16 vCPUs (AMD EPYC, Intel Xeon).", "r²SCAN single point, with a search for lower electronic states, in the DFT code, in which at least one calculation stopped for want of memory (210 atoms): 977 s on 16 vCPUs (AMD EPYC).", "r²SCAN single point, with a search for lower electronic states, in the DFT code, 4 runs (210 atoms): 56 to 86 s each on one H200.", "r²SCAN single point, with a search for lower electronic states, in the DFT code (210 atoms): 1,100 s on 16 vCPUs (AMD EPYC).", "PBEsol single point, with a search for lower electronic states, in the DFT code, 4 runs (210 atoms): 24 to 36 s each on one H200.", "RPBE single point, with a search for lower electronic states, in the DFT code, 4 runs (210 atoms): 25 to 31 s each on one H200."]}